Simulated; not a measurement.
{"formula": "Li2MnV(PO4)2(OH)2", "space_group": "P-1", "property": "relaxed structure and formation energy", "method": {"name": "r²SCAN+U (U = 1.7 eV on Mn and 1 eV on V)", "program": "dft", "known_error": "On oxides and halides with a U in our tests, it missed measured formation enthalpies by 0.03 eV per atom and volumes by 1% on average. Its competing phases and elements may have used any of our builds. Put on one zero, their energies agreed within 0.13 meV per atom in nine of ten, but about one magnetic run in fifty ended in another state."}, "notes": ["A learned potential took the relaxation's first steps, and DFT finished it. No distortion of lower symmetry was looked for, except any that an order of spins or orbitals brings, so the crystal may be unstable against one.", "The hull is built from a list of measured and predicted phases of these elements, in the same method. Most of those were relaxed by a learned potential and then loosely by DFT, which in a few left the potential's cell as it was.", "The energies of the metals with a U, and of O₂, F₂ and Cl₂, each have a shift that is fitted to measured formation enthalpies.", "A label such as O1 counts that element's sites, in the structure's order.", "The relaxed crystal is itself among the listed phases, one from the Materials Project.", "Its gap is called direct or indirect in the zone of the magnetic cell, which is twice as large as the crystal's primitive cell and folds its bands.", "In our tests on oxides, the gap in r²SCAN with a U missed measured ones by 0.5 eV on average, and was about as often too wide as too narrow.", "r²SCAN+U can choose the wrong magnetic order, or give one to a crystal that really has none."], "caution": "Some of these results are doubtful; see the notes after them.", "values": {"formation_energy_eV_per_atom": -2.306, "energy_above_hull_meV_per_atom": 10, "band_gap_eV": 1.25, "gap_is_direct": false, "least_direct_gap_eV": 1.26, "density_g_per_cm3": 3.28, "volume_Å3_per_atom": 9.66, "magnetic_order": "antiferromagnetic", "kind_of_order_is_decided_in_this_method": false, "net_moment_μB_per_formula_unit": 0.0, "dimensions_of_bonding": 3, "is_polar": false, "nearest_neighbours_Å": {"H–O": 0.98, "P–O": 1.53, "Mn–O": 1.93, "Li–O": 1.97, "V–O": 2.0}, "neighbours": {"Li": "5 O at 1.97 to 2.14 Å", "Mn": "6 O (2 at 1.93, 2 at 1.94 and 2 at 2.19 Å) [MnO₆ octahedron, uneven bonds, angles 84 to 96°]", "V": "6 O (4 at 2.00 and 2 at 2.07 Å) [VO₆ octahedron, angles 85 to 95°]", "H": "1 O at 0.98 Å, facing 1 O at 1.82 Å (O–H···O 159°)", "P": "4 O (1 at 1.53, 2 at 1.54 and 1 at 1.55 Å)", "O1": "1 P at 1.53 Å, 2 Li at 1.97 and 2.08 Å and 1 Mn at 2.19 Å", "O2": "1 H at 0.98 Å, 1 Mn at 1.94 Å, 1 Li at 2.00 Å and 1 V at 2.07 Å", "O3": "1 P at 1.54 Å and 1 V at 2.00 Å (P–O–V 141°)", "O4": "1 P at 1.55 Å, 1 V at 2.00 Å and 1 Li at 2.08 Å", "O5": "1 P at 1.54 Å, 1 Mn at 1.93 Å and 1 Li at 2.14 Å"}, "shortest_distances_of_other_pairs_Å": {"Li–Li": 2.71, "Li–Mn": 2.97, "Li–V": 3.48, "Mn–V": 3.61}, "lowest_mixture_of_other_formulas": [{"formula": "LiVO(PO4)", "space_group": "Pnma", "share_of_atoms": 0.444, "formation_energy_eV_per_atom": -2.584, "structure_is_from": "the Materials Project"}, {"formula": "LiMnPO4", "space_group": "Pnma", "share_of_atoms": 0.389, "formation_energy_eV_per_atom": -2.533, "structure_is_from": "the Materials Project"}, {"formula": "H2O", "space_group": "Cmc2_1", "share_of_atoms": 0.167, "formation_energy_eV_per_atom": -1.094, "structure_is_from": "the Materials Project"}], "energy_above_that_mixture_meV_per_atom": 10}, "structure": {"cell": {"a": 5.148, "b": 5.372, "c": 7.215, "alpha": 104.64, "beta": 110.49, "gamma": 99.29}, "sites": [["Li", "2i", 0.2498, 0.6063, 0.1756], ["Mn", "1a", 0, 0, 0], ["V", "1b", 0, 0, 0.5], ["H", "2i", 0.36, 0.0679, 0.3412], ["P", "2i", 0.3244, 0.6325, 0.769], ["O", "2i", 0.117, 0.6377, 0.8771], ["O", "2i", 0.1611, 0.9529, 0.2713], ["O", "2i", 0.2688, 0.794, 0.6171], ["O", "2i", 0.3135, 0.3434, 0.6535], ["O", "2i", 0.3614, 0.2486, 0.0646]], "relaxed_in": "r²SCAN+U (U = 1.7 eV on Mn and 1 eV on V)", "before_relaxation": {"source": "a calculated one from the Materials Project", "space_group": "P-1", "cell": {"a": 5.188, "b": 5.478, "c": 7.318, "alpha": 104.57, "beta": 109.76, "gamma": 99.79}, "sites": [["Li", "2i", 0.251, 0.605, 0.1736], ["Mn", "1a", 0, 0, 0], ["V", "1b", 0, 0, 0.5], ["H", "2i", 0.363, 0.0627, 0.3372], ["P", "2i", 0.3268, 0.6356, 0.7685], ["O", "2i", 0.1203, 0.6433, 0.8784], ["O", "2i", 0.16, 0.954, 0.2724], ["O", "2i", 0.2796, 0.8006, 0.6218], ["O", "2i", 0.312, 0.3488, 0.6547], ["O", "2i", 0.3596, 0.2514, 0.0666]]}}, "notes_on_the_results": {"notes": ["Through its 5 O, Li shares edges with 1 Li, 2 Mn and 1 P, and corners with 2 V and 2 P. Through its 6 O, Mn shares edges with 4 Li, and corners with 2 V and 4 P. Through its 6 O, V shares corners with 4 Li, 2 Mn and 4 P. Through its 4 O, P shares an edge with 1 Li, and corners with 2 Li, 2 Mn and 2 V.", "The formation energy is relative to bcc Li, Mn's fitted energy, V's fitted energy, H₂ molecules, black P (measured enthalpies usually start from red P or else from white P, which lies higher) and O₂'s fitted energy.", "Another structure of this formula, one from the Materials Project in space group P1, lies 5 meV per atom above the crystal, which counts as a tie, and has nearly the same volume.", "The magnetic order is undecided, since the lowest states are too close to rank with confidence.", "The gap depends on the order: in r²SCAN+U and on the same k-points, another state, with a net moment of 6.0 μB per formula unit, has a gap that is 0.15 eV narrower.", "Occupations of the d shells' natural orbitals, out of 1 for each spin, with U = 1.7 eV on Mn and 1 eV on V: Mn, majority 1.00 × 2, 0.99 × 2, 0.45 and minority 0.23, 0.14, 0.07, 0.06 × 2; V, majority 0.99, 0.96, 0.25, 0.21, 0.13 and minority 0.21, 0.19, 0.09, 0.06, 0.05.", "The electrons with a U may settle in several states, and this is the lowest that a search found in this cell."]}, "run_times": {"relaxation_and_ground_state": ["The learned potential PET-OMat, first guess at the structure, which DFT may not use (18 atoms): 9 s on 4 vCPUs (AMD EPYC).", "r²SCAN+U single point, 26 runs (spin-polarised): from 9 s (18 atoms, 72 k-points, light settings) to 68 s (36 atoms, 144 k-points) on 16 vCPUs, summing to 9.8 min.", "r²SCAN+U search for the lowest filling of the orbitals, 2 runs (spin-polarised, light settings): 30 s (36 atoms, 8 k-points) and 2.6 min (18 atoms, 18 k-points) on 4 vCPUs (Intel Xeon).", "r²SCAN+U relaxation, 2 runs (spin-polarised): 29 s (18 atoms, 60 k-points, 8 steps) and 39 s (36 atoms, 36 k-points, 7 steps) on 16 vCPUs (Intel Xeon).", "r²SCAN+U single point with band energies, 2 runs (36 atoms, 144 k-points, spin-polarised): 63 s (bands at 118 k-points) and 65 s (bands at 67 k-points) on 16 vCPUs (Intel Xeon).", "Together these used 3.7 vCPU-hours."]}}